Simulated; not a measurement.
{"formula": "AgGaS2", "space_group": "I-42d", "property": "Bader charges", "method": {"name": "r²SCAN, with Bader's analysis of the density", "program": "our DFT code", "known_error": "In our tests on over 100 crystals, our DFT code's and VASP's mean charges of an element differed by 0.01 e in the median, and by about 0.3 e at most, in perchlorates, where our DFT code's match a calculation with all the electrons."}, "notes": ["A Bader charge is not an oxidation state: in a salt it's usually smaller, and in an alloy it also counts how the atoms share the space.", "Our own script averages the atoms' charges, and gives any maximum of the density on a bond between two like atoms of a non-metal or metalloid to those atoms.", "The remaining notes are on the crystal's structure and ground state.", "r²SCAN puts Cu's and Ag's filled d levels too high, so such a compound's gap is typically 0.6 to 1.1 eV too narrow, and can close."], "structure": {"cell": {"a": 5.756, "c": 10.392}, "sites": [["Ag", "4a", 0, 0, 0], ["Ga", "4b", 0, 0, 0.5], ["S", "8d", 0.2893, 0.25, 0.125]], "relaxed_in": "r²SCAN", "starting_structure": "a calculated one from the Materials Project"}, "values": {"mean_charges_e": {"Ag": 0.44, "Ga": 1.33, "S": -0.89}, "mean_basin_volumes_Å3": {"Ag": 21.8, "Ga": 12.5, "S": 25.9}}, "ground_state": {"method": "r²SCAN", "program": "our DFT code", "energy_above_hull_meV_per_atom": 0, "magnetic_order": "none"}, "notes_on_the_results": {"notes": ["The remaining notes are on the crystal's structure and ground state.", "The crystal's relaxation began in space group Cc with 8 atoms in the primitive cell, and ended within 0.03 Å of the higher symmetry of space group I-42d."]}, "run_times": {"this_property": ["Our DFT code, r²SCAN single point with Bader charges (8 atoms, 245 k-points): 23 s on 4 vCPUs (AMD EPYC)."]}}